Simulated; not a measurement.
{"formula": "RbNiF3", "space_group": "P6_3/mmc", "property": "magnetic ground state among collinear orders", "method": {"name": "r²SCAN+U (U = 2.4 eV on Ni)", "program": "dft", "known_error": "On oxides and halides with a U in our tests, it told rightly whether a magnet has a net moment or is an antiferromagnet in 158 of 184, missed measured ordered moments by 0.3 μB on average, and gave an order to 10 of 11 that really have none. Its competing phases and elements may have used any of our builds. Put on one zero, their energies agreed within 0.13 meV per atom in nine of ten, but about one magnetic run in fifty ended in another state."}, "notes": ["The moments are spins alone, and a site's is that within a sphere whose radius is about 0.4 of its atom's shortest bond.", "A label such as Ni1 counts that element's sites, in the structure's order.", "In our tests on five chlorides and bromides, the gap in r²SCAN with a U was up to 1.5 eV too narrow. We have tested no fluoride, whose gap may be several eV too narrow."], "caution": "Some of these results are doubtful; see the notes after them.", "values": {"magnetic_order": "ferrimagnetic", "kind_of_order_is_decided_in_this_method": true, "net_moment_μB_per_formula_unit": 0.67, "magnetisation_T": 0.11, "site_moments_μB": {"Ni1": -1.74, "Ni2": 1.74, "F1": 0.07}, "list_of_orders": [{"order": "the ground state's order (spins opposed in none of the Ni2–Ni2 pairs at 2.71 Å, all of the Ni1–Ni2 pairs at 4.04 Å and all at 5.98 Å)", "energy_meV_per_magnetic_atom": -44}, {"order": "spins opposed in all of the Ni2–Ni2 pairs at 2.71 Å, all of the Ni1–Ni2 pairs at 4.04 Å and none at 5.98 Å", "energy_meV_per_magnetic_atom": -42}, {"order": "spins opposed in half of the Ni2–Ni2 pairs at 2.71 Å, 3/4 of the Ni1–Ni2 pairs at 4.04 Å and 1/4 at 5.98 Å", "energy_meV_per_magnetic_atom": -32}, {"order": "parallel spins", "energy_meV_per_magnetic_atom": 0}]}, "measured": ["The measured magnetic order is ferrimagnetic, at 4.2 K, from magnetic and optical data, on a single crystal (Shafer et al., Applied Physics Letters, 1967).", "The measured net moment is 0.756 μB per formula unit, at 4.2 K, from the saturation magnetisation, on a single crystal (Shafer et al., Applied Physics Letters, 1967).", "A real order can be non-collinear, or repeat over a longer distance than any of the few arrangements that are calculated.", "A measured moment includes the orbital part, which a calculation without spin–orbit coupling leaves out.", "Measured: net moment 0.151 μB/atom (at 4.2 K, from the saturation magnetisation, on a single crystal).", "Measured: saturation magnetisation 0.125 T.", "Measured: saturation moment per atom 0.152 μB (6H hexagonal perovskite, 4.2 K)."], "structure": {"cell": {"a": 5.846, "c": 14.312}, "sites": [["Rb", "2b", 0, 0, 0.25], ["Rb", "4f", "1/3", "2/3", 0.0934], ["Ni", "2a", 0, 0, 0], ["Ni", "4f", "1/3", "2/3", 0.6554], ["F", "6h", 0.5174, 0.0348, 0.25], ["F", "12k", 0.1657, 0.3314, 0.5799]], "relaxed_in": "r²SCAN+U (U = 2.4 eV on Ni)", "starting_structure": "a measured one from the Crystallography Open Database"}, "ground_state": {"method": "r²SCAN+U", "program": "dft", "energy_above_hull_meV_per_atom": 0}, "notes_on_the_results": {"notes": ["By their coarse meshes of k-points, the list's energies can be several meV off.", "Spins are parallel out to 2.71 Å, and opposed in all of the Ni1–Ni2 pairs at 4.04 Å and in none of the Ni2–Ni2 pairs at 5.58 Å. The pairs that F bridges at over 140° are Ni–F–Ni at 4.04 Å (178°), all opposed.", "This is the lowest state found from 19 collinear starts. The list's distances and energies, per Ni, are from rougher runs with fewer k-points, on the structure relaxed from parallel spins. With the full k-points, and relaxed only where that promised a gain, this state lies 44 meV per Ni below parallel spins. Relaxing this order promised next to no gain, so its structure is the one to which the parallel start relaxed. The list leaves out further states, from −32 up."]}}